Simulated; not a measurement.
{"material": "amorphous SiO₂/largely crystalline HfO₂ with an oxide layer of Y, at 10.9×10¹⁴ cations/cm²", "family": "thinner and thicker dipole layers between amorphous silica and largely crystalline hafnia", "design": {"dopant": "Y", "codopant": null, "share": 50, "cations": 12}, "added_cations_1e14_per_cm2": {"Y": 10.88}, "method": "Learned potentials made this structure. NEP89 quenched the two films, and PET-MAD relaxed them, and then, with every mass set to 25 u, melted the middle of the stack at 5000 K, held it at 3200 K for 4.5 ps, cooled it to 1400 K in 9 ps and then to 100 K, and relaxed it. r²SCAN at 500 eV (PAW, Γ point, dipole correction) then relaxed it for up to 12 steps, towards 0.12 eV/Å. Atoms tagged 0 stayed where the potentials put them, and those tagged 2 moved as one body. The undoped stacks' and crystalline oxides' values were calculated beforehand in the DFT code, with the same PAW files. A threshold shift is the vacuum step of a blank, which is the same stack with a layer of HfO₂, less this stack's. The blank's layer has as many cations as this one. What HSE06 adds to the blank is taken from a blank with eight. No cell was tested for whether bonds still join the silica to the hafnia.", "check_against_measurements": "At this dose the method failed its check. With La, Al and Y, mean shifts from the blank were 0.37 V off, where predicting no shift gives 0.29, though the three came out in the measured order. From the stack with no layer, which wasn't the check's zero, they were 0.20 V off. The measured values were interpolated or scaled from other doses, and the other elements and quantities are unchecked at this one. Measured with Y alone, in other stacks: −0.14 V for 0.1 nm of its oxide, and −0.22 V for 0.7 nm (Zheng et al., IEEE Transactions on Electron Devices, 2022).", "limits": "There is no silicon channel, gate metal or fixed charge, and the layer was put at the interface by hand. The potentials have no explicit long-range electrostatics. PET-MAD's energies favour large dipoles more than r²SCAN's do, so it probably exaggerates differences between layers. The slab's free faces can set its gap. The melt's height is fixed by an assumed volume for each oxide, which the added thickness mostly repeats.", "note": "This is one small glass. Its step scatters from glass to glass by 0.6 to 1.2 V, depending on the layer, so only the mean of many is a prediction. A state's shares are as the DFT code divides it among the atoms, and another division would give other shares.", "zero_of_the_shifts": "The blank only adds HfO₂ to HfO₂, which should shift nothing, yet its vacuum step lies 0.41 ± 0.05 V from that of the stack with no layer, for an unknown cause. So the zero of these shifts is unsure by about that much, and those from the blank were mostly more negative than the measured ones.", "threshold_shift_of_all_cells_V": {"mean": -0.667, "standard_error": 0.079, "cells": 128, "mean_from_the_stack_with_no_layer": -0.257}, "r2SCAN": {"vacuum_step_hafnia_less_silica_eV": -1.276, "slab_gap_eV": 4.107, "highest_filled_state_shares": {"Si": 0.0, "O": 0.95, "Hf": 0.01, "Y": 0.04}, "lowest_empty_state_shares": {"Si": 0.0, "O": 0.39, "Hf": 0.61, "Y": 0.0}, "threshold_shift_V": -0.636, "largest_force_left_eV_per_angstrom": 0.118, "dopants": {"Y": {"effective_coordination_number": 5.12, "oxygen_bond_angstrom": 2.248, "share_of_its_oxygens_on_Si": 0.46, "share_of_its_oxygens_on_Hf": 0.46}}, "Si_O_Si_bridges": 40, "oxygens_on_one_Si": 16, "O_O_bonds": 0}, "structure_from_the_learned_potentials": {"cell_angstrom": [10.5, 10.5, 31.0], "elements": "Si O Si O O O O O O Si O O O O Si Si O Si O Si O O O O Si O Si Si O O Si O O Si Si Si O O O Si O Si O O O Si Si Si Si O O O O O O O O O O O Si Si O O Si O O Si O O O O O O O Hf Hf O O Hf O O O Hf O O Hf O Hf O O Hf O Hf O O Hf Hf O O Hf O O Hf O O O O Hf Hf Hf O O O O O Hf O Hf O O O O O O O O Hf Hf O O O Hf Hf Hf O O O O O O Hf Hf O O Y O O Y O O O O O Y Y Y Y Y O O Y Y Y O O O O O O O O Y Y", "tags": "000101000011010100011110011110011111011001010010000110010001110111100011112121111121212121212111112212112121222211122122222112111221221212221222111111111111111111111111111111", "positions_angstrom": [[9.522, 5.212, 6.682], [1.116, 10.161, 7.892], [8.882, 2.516, 6.675], [0.958, 0.743, 12.018], [2.77, 6.05, 5.849], [7.788, 7.696, 12.511], [8.828, 3.955, 5.898], [6.67, 3.954, 9.248], [2.35, 8.626, 5.967], [1.227, 9.735, 6.302], [8.671, 5.52, 18.06], [10.328, 7.431, 13.147], [7.623, 1.512, 6.408], [4.403, 8.164, 10.499], [9.323, 7.994, 6.621], [3.469, 4.448, 9.432], [2.025, 3.406, 5.587], [4.542, 7.228, 9.132], [2.175, 1.933, 7.637], [2.483, 0.926, 11.578], [8.598, 1.336, 10.814], [0.143, 1.233, 9.383], [3.09, 2.253, 12.206], [5.944, 7.46, 8.313], [6.15, 8.318, 6.933], [3.226, 10.013, 12.117], [8.544, 4.514, 16.724], [10.194, 8.015, 9.755], [2.727, 0.801, 9.966], [8.635, 5.38, 8.049], [1.447, 2.0, 6.18], [5.494, 8.872, 12.85], [6.098, 1.901, 11.14], [7.057, 8.949, 13.231], [9.121, 6.769, 12.255], [2.738, 3.878, 12.254], [1.71, 0.561, 5.459], [4.299, 3.098, 9.668], [3.832, 8.405, 15.692], [3.375, 7.465, 6.417], [9.518, 6.581, 5.839], [7.424, 1.413, 11.97], [7.717, 8.217, 6.514], [4.427, 5.728, 9.676], [3.365, 7.484, 8.043], [2.111, 4.739, 6.563], [3.714, 7.126, 14.617], [8.258, 4.146, 9.024], [6.875, 0.624, 7.574], [3.033, 4.495, 7.858], [9.944, 7.774, 8.127], [7.452, 10.451, 12.694], [4.042, 4.502, 12.93], [5.924, 9.937, 7.026], [8.842, 2.826, 8.272], [9.498, 9.448, 10.238], [4.935, 7.755, 5.962], [0.576, 4.932, 7.061], [10.242, 9.147, 5.933], [1.149, 8.167, 10.41], [9.224, 0.408, 9.601], [5.814, 2.636, 9.696], [5.98, 1.523, 8.566], [9.39, 6.89, 10.653], [4.156, 8.638, 12.025], [9.036, 4.193, 10.399], [7.361, 8.827, 14.828], [1.67, 0.915, 8.79], [10.326, 1.927, 6.303], [8.086, 10.448, 8.419], [2.401, 4.365, 10.669], [5.169, 6.397, 14.696], [10.126, 6.068, 20.058], [2.45, 6.311, 15.21], [1.43, 4.648, 25.536], [10.126, 7.066, 18.001], [8.435, 6.093, 24.006], [6.426, 9.064, 19.532], [10.094, 8.605, 19.4], [10.166, 7.682, 21.384], [8.814, 3.333, 20.726], [8.442, 1.086, 21.947], [6.678, 2.257, 23.53], [10.202, 2.021, 21.384], [1.423, 2.204, 25.474], [1.513, 6.266, 21.839], [3.178, 3.5, 25.112], [4.922, 6.409, 21.825], [6.68, 3.507, 25.117], [3.422, 8.906, 19.421], [4.933, 9.898, 25.533], [2.935, 2.333, 21.481], [10.176, 7.5, 23.515], [3.24, 7.703, 21.36], [5.025, 3.638, 18.169], [6.834, 1.062, 19.616], [8.31, 9.762, 19.122], [4.886, 10.382, 19.818], [6.683, 10.227, 23.72], [8.436, 9.905, 25.531], [6.876, 2.198, 21.272], [3.183, 4.971, 23.721], [10.101, 0.894, 19.669], [6.547, 7.827, 21.342], [10.179, 10.226, 23.709], [1.424, 0.982, 21.915], [3.178, 2.25, 23.525], [1.41, 8.742, 21.288], [4.933, 0.841, 24.011], [10.183, 8.754, 25.099], [1.43, 0.838, 23.998], [10.171, 2.254, 23.519], [3.006, 1.097, 19.898], [1.186, 3.488, 21.45], [8.368, 6.262, 21.888], [8.431, 2.212, 25.482], [4.933, 6.089, 24.009], [8.15, 3.121, 17.461], [3.184, 8.752, 25.103], [6.693, 7.505, 23.524], [3.186, 7.498, 23.52], [3.185, 10.223, 23.712], [4.927, 4.65, 25.541], [8.802, 0.312, 17.355], [1.328, 6.047, 18.154], [1.432, 7.457, 25.468], [4.968, 1.374, 21.628], [1.559, 5.014, 20.051], [8.213, 5.166, 20.207], [8.442, 7.461, 25.481], [6.682, 4.978, 23.727], [4.617, 0.677, 17.918], [8.43, 0.845, 24.004], [1.432, 6.084, 24.002], [5.011, 5.173, 19.499], [4.926, 2.207, 25.486], [1.334, 8.824, 17.435], [4.938, 7.458, 25.479], [8.432, 4.655, 25.538], [10.181, 4.971, 23.717], [4.862, 9.017, 21.555], [6.688, 8.755, 25.109], [10.178, 3.501, 25.108], [1.434, 9.898, 25.523], [5.498, 2.655, 15.395], [3.039, 7.309, 17.699], [1.606, 1.193, 17.196], [8.246, 8.282, 17.644], [9.333, 9.242, 15.789], [1.279, 4.112, 12.989], [9.977, 7.123, 16.019], [9.971, 4.19, 16.023], [3.255, 7.695, 13.063], [6.414, 4.022, 20.566], [9.791, 3.327, 12.062], [6.527, 7.093, 16.421], [10.178, 2.145, 17.736], [1.018, 9.073, 12.431], [2.292, 10.074, 15.935], [6.68, 6.434, 19.841], [7.832, 2.611, 12.966], [3.111, 2.493, 18.211], [1.413, 9.989, 19.44], [0.423, 5.679, 14.582], [7.385, 5.146, 15.778], [5.02, 6.38, 17.787], [1.13, 3.432, 18.784], [3.232, 6.307, 19.808], [8.403, 8.779, 21.198], [3.424, 3.85, 20.219], [9.102, 5.288, 12.936], [0.675, 9.773, 14.643], [6.245, 2.04, 17.255], [5.883, 4.192, 14.104]]}, "structure_after_r2SCAN": {"cell_angstrom": [10.5, 10.5, 31.0], "elements": "Si O Si O O O O O O Si O O O O Si Si O Si O Si O O O O Si O Si Si O O Si O O Si Si Si O O O Si O Si O O O Si Si Si Si O O O O O O O O O O O Si Si O O Si O O Si O O O O O O O Hf Hf O O Hf O O O Hf O O Hf O Hf O O Hf O Hf O O Hf Hf O O Hf O O Hf O O O O Hf Hf Hf O O O O O Hf O Hf O O O O O O O O Hf Hf O O O Hf Hf Hf O O O O O O Hf Hf O O Y O O Y O O O O O Y Y Y Y Y O O Y Y Y O O O O O O O O Y Y", "tags": "000101000011010100011110011110011111011001010010000110010001110111100011112121111121212121212111112212112121222211122122222112111221221212221222111111111111111111111111111111", "positions_angstrom": [[9.522, 5.212, 6.682], [1.116, 10.161, 7.892], [8.882, 2.516, 6.675], [0.854, 1.045, 11.916], [2.77, 6.05, 5.849], [7.461, 7.583, 12.278], [8.828, 3.955, 5.898], [6.67, 3.954, 9.248], [2.35, 8.626, 5.967], [1.227, 9.735, 6.302], [8.554, 5.592, 17.529], [10.004, 7.666, 12.964], [7.623, 1.512, 6.408], [4.322, 8.283, 10.375], [9.323, 7.994, 6.621], [3.461, 4.457, 9.417], [2.025, 3.406, 5.587], [4.542, 7.228, 9.132], [2.175, 1.933, 7.637], [2.417, 1.034, 11.563], [8.578, 1.325, 10.741], [0.135, 1.25, 9.334], [3.127, 2.306, 12.186], [5.944, 7.46, 8.313], [6.15, 8.318, 6.933], [2.971, 10.037, 12.097], [8.463, 4.521, 16.26], [10.168, 7.958, 9.719], [2.716, 0.818, 9.969], [8.635, 5.38, 8.049], [1.447, 2.0, 6.18], [5.305, 9.076, 12.669], [6.107, 1.942, 11.148], [6.859, 8.898, 13.027], [8.91, 6.796, 12.11], [2.698, 3.923, 12.152], [1.71, 0.561, 5.459], [4.301, 3.113, 9.668], [3.735, 8.423, 15.343], [3.375, 7.465, 6.417], [9.518, 6.581, 5.839], [7.436, 1.369, 11.923], [7.717, 8.217, 6.514], [4.411, 5.741, 9.709], [3.365, 7.484, 8.043], [2.111, 4.739, 6.563], [3.681, 7.103, 14.326], [8.258, 4.146, 9.024], [6.875, 0.624, 7.574], [3.033, 4.495, 7.858], [9.944, 7.774, 8.127], [7.473, 10.354, 12.536], [3.988, 4.642, 12.708], [5.924, 9.937, 7.026], [8.842, 2.826, 8.272], [9.598, 9.477, 10.242], [4.935, 7.755, 5.962], [0.576, 4.932, 7.061], [10.242, 9.147, 5.933], [1.114, 8.031, 10.373], [9.233, 0.418, 9.556], [5.812, 2.643, 9.69], [5.98, 1.523, 8.566], [9.21, 6.913, 10.516], [3.965, 8.702, 11.89], [9.043, 4.174, 10.387], [7.167, 8.75, 14.601], [1.67, 0.915, 8.79], [10.326, 1.927, 6.303], [8.086, 10.448, 8.419], [2.318, 4.326, 10.568], [5.159, 6.45, 14.389], [10.001, 6.096, 19.509], [2.439, 6.275, 14.963], [1.294, 4.62, 24.945], [10.053, 7.159, 17.551], [8.299, 6.066, 23.415], [6.304, 9.072, 18.973], [9.992, 8.68, 18.964], [10.046, 7.683, 20.842], [8.684, 3.321, 20.118], [8.306, 1.08, 21.359], [6.542, 2.23, 22.939], [10.059, 2.035, 20.804], [1.287, 2.177, 24.883], [1.362, 6.246, 21.275], [3.043, 3.473, 24.522], [4.802, 6.37, 21.228], [6.544, 3.48, 24.526], [3.288, 8.914, 18.888], [4.797, 9.871, 24.942], [2.793, 2.327, 20.902], [10.041, 7.472, 22.924], [3.116, 7.704, 20.797], [4.986, 3.559, 17.742], [6.7, 1.069, 19.066], [8.2, 9.835, 18.652], [4.76, 10.384, 19.263], [6.547, 10.2, 23.129], [8.3, 9.878, 24.94], [6.742, 2.209, 20.716], [3.047, 4.944, 23.13], [9.942, 0.894, 19.105], [6.427, 7.812, 20.76], [10.043, 10.199, 23.118], [1.283, 0.962, 21.302], [3.042, 2.223, 22.934], [1.312, 8.728, 20.779], [4.797, 0.814, 23.42], [10.047, 8.726, 24.508], [1.295, 0.811, 23.407], [10.036, 2.226, 22.928], [2.906, 1.113, 19.325], [1.048, 3.478, 20.89], [8.237, 6.248, 21.307], [8.295, 2.184, 24.891], [4.797, 6.062, 23.418], [8.049, 3.161, 17.029], [3.048, 8.725, 24.512], [6.557, 7.478, 22.933], [3.05, 7.471, 22.929], [3.049, 10.196, 23.121], [4.791, 4.623, 24.95], [8.588, 0.376, 16.834], [1.184, 6.012, 17.614], [1.296, 7.43, 24.878], [4.838, 1.359, 21.061], [1.42, 5.008, 19.493], [8.089, 5.162, 19.63], [8.306, 7.434, 24.89], [6.546, 4.95, 23.136], [4.498, 0.646, 17.362], [8.295, 0.818, 23.413], [1.296, 6.057, 23.411], [4.878, 5.145, 19.016], [4.79, 2.18, 24.896], [1.139, 8.787, 16.968], [4.802, 7.43, 24.888], [8.296, 4.628, 24.947], [10.046, 4.944, 23.126], [4.742, 8.995, 21.001], [6.552, 8.728, 24.518], [10.042, 3.474, 24.518], [1.298, 9.871, 24.933], [5.417, 2.661, 14.963], [2.909, 7.277, 17.217], [1.504, 1.165, 16.717], [8.201, 8.335, 17.236], [9.199, 9.268, 15.351], [1.26, 4.114, 12.905], [9.812, 7.151, 15.591], [9.892, 4.169, 15.575], [3.172, 7.621, 12.811], [6.305, 4.061, 20.11], [9.832, 3.255, 12.018], [6.519, 7.054, 16.174], [10.074, 2.147, 17.175], [0.674, 9.283, 12.153], [2.205, 10.063, 15.512], [6.572, 6.439, 19.234], [7.931, 2.498, 12.946], [3.036, 2.504, 17.631], [1.298, 10.029, 18.968], [0.362, 5.766, 14.299], [7.313, 5.148, 15.317], [4.854, 6.293, 17.307], [1.019, 3.402, 18.243], [3.081, 6.299, 19.279], [8.251, 8.78, 20.686], [3.281, 3.852, 19.671], [9.076, 5.332, 12.785], [0.525, 9.894, 14.278], [6.215, 1.957, 16.766], [5.854, 4.245, 13.78]]}, "run_times": ["melt and quench of 2 cells with the learned potential PET-MAD, 64 runs (174 atoms): 2,222 to 5,512 s each on 4 vCPUs (AMD EPYC, Intel Xeon).", "r²SCAN relaxation, 128 runs (174 atoms): 111 to 937 s each on 16 vCPUs (AMD EPYC, Intel Xeon).", "HSE06 single point, 4 runs (174 atoms): 446 to 554 s each on 16 vCPUs (AMD EPYC)."]}